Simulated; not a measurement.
{"formula": "AlNbO4", "space_group": "C2/m", "property": "large polarons", "method": {"name": "r²SCAN, by Fröhlich's model and Feynman's solution of it, from the band masses, the Born charges and the vibrations at Γ", "program": "dft", "known_error": "In our tests on six simple semiconductors and halides, the electrons' coupling lay within 20% of the value that follows from measurements in five (listed by Devreese, arXiv:cond-mat/0004497) and was half of it in CuCl (whose measured phonon we took from memory), and holes, edges of d or f bands and compounds of Pb, Bi or Po weren't tested."}, "notes": ["Masses are in electron masses, at the polar phonons' energy from each band edge, and α is the Fröhlich coupling. The model leaves out short-range forces, which can trap a carrier whatever its α.", "Here k is in the reciprocal vectors of the cell that is given.", "The remaining notes are on the crystal's structure and ground state.", "A crystal with this formula and space group has been made, but this one began from another, predicted structure, and needn't have the same arrangement of atoms.", "In a wide-gap oxide of Ti, V, Nb, Ta, Mo or W, the gap in r²SCAN is typically 0 to 15% below the measured edge of absorption, by our tests."], "caution": "The crystal's structure or ground state is in some doubt; see the notes after the results.", "values": {"electron_frohlich_coupling": 3.18, "electron_polaron_binding_meV": 301, "electron_polaron_mass_m_e": 5.1, "hole_frohlich_coupling": 5.9, "hole_polaron_binding_meV": null, "hole_polaron_mass_m_e": null, "mean_longitudinal_polar_phonon_meV": 91}, "structure": {"cell": {"a": 12.052, "b": 3.76, "c": 13.015, "beta": 106.65}, "sites": [["Al", "4i", 0.0946, 0, 0.3439], ["Al", "4i", 0.195, 0, 0.1537], ["Nb", "4i", 0.1074, 0, 0.8655], ["Nb", "4i", 0.1979, 0, 0.6347], ["O", "4i", 0.0573, 0, 0.188], ["O", "4i", 0.0621, 0, 0.683], ["O", "4i", 0.1332, 0, 0.0086], ["O", "4i", 0.1379, 0, 0.4924], ["O", "4i", 0.258, 0, 0.3223], ["O", "4i", 0.269, 0, 0.8289], ["O", "4i", 0.3522, 0, 0.1469], ["O", "4i", 0.3693, 0, 0.6525]], "relaxed_in": "r²SCAN", "starting_structure": "a calculated one from the Materials Project"}, "ground_state": {"method": "r²SCAN", "program": "dft", "energy_above_hull_meV_per_atom": 39, "magnetic_order": "none"}, "notes_on_the_results": {"notes": ["ε∞ is 3.94 and ε₀ is 12.7, and 1/ε∞ − 1/ε₀, as a mean over directions, is 0.174. The longitudinal polar modes that screen most lie between 54 and 125 meV.", "Electrons, at Γ: the conductivity mass is 2.2, and α uses ⟨√m⟩² = 2.2. Summed over the polar modes, α is 3.18, and with a mean phonon of 91 meV the length √(ħ/2mω) is 4.4 Å. The polaron is bound by 301 meV, and its mass is 5.1. With the band's anisotropy, the coupling adds to the polaron's mass, to first order, as α = 3.85 would in a round band. By direction and band, the masses run from about 1.0 to 6.1 or more, so one mass stands for them only roughly. So heavy a carrier, with so short a length, may really be a small polaron, which this model doesn't describe.", "Holes, at a point near k = (0.99, 0.21, −0.47): the conductivity mass is 10, and α uses ⟨√m⟩² = 7.5. Summed over the polar modes, α is 5.90, and with a mean phonon of 91 meV the length √(ħ/2mω) is 2.4 Å. The polaron is bound by 596 meV, and its mass is 75. By direction and band, the masses run from about 4.4 to 20 or more, so one mass stands for them only roughly. The polaron's binding and mass count as no value, since so strongly coupled a carrier may well trap itself and hop, which a large polaron's model doesn't describe. Many carriers would lie further from the edge than the band was followed, so the conductivity mass and the polaron's mass are rough.", "Each band within 0.12 eV of an edge is calculated out to 0.4 Å⁻¹ from it, and interpolated smoothly between the calculated directions. The conductivity mass is from the carriers' mean squared speed in those bands, by Boltzmann's weights. Their kT is set to two fifths of the phonons' energy, so that a parabolic band's current would be carried at that energy.", "For the coupling and the range of masses, a band is taken as a parabola in each direction, which understates α and the polaron's mass where it flattens further out. Where it doesn't reach the phonons' energy, the parabola is fitted where it comes nearest to that, and is rough. In the coupling, a split-off band counts by its Boltzmann factor at 300 K, or is left out if it's over 0.04 eV away and flat in some direction. A polaron's mass is the conductivity mass times the factor that Feynman's whole solution gives for the ellipsoid that best fits its band.", "The remaining notes are on the crystal's structure and ground state.", "The crystal lies 39 meV per atom above another structure of this formula, one from the Materials Project in space group C2/m too but with its atoms arranged differently."]}, "run_times": {"this_property": ["r²SCAN DFPT Γ-point phonons, permittivity and Born charges with their ground state (24 atoms, 36 k-points, further k-points of its own for the field's response): 32 s on 16 vCPUs (Intel Xeon).", "r²SCAN single point with band energies, 2 runs (24 atoms, 36 k-points): 17 s (bands at 105 k-points) and 40 s (bands at 393 k-points) on 16 vCPUs (Intel Xeon).", "r²SCAN single point with band energies (24 atoms, 36 k-points, bands at 1 k-point): 15 s on 4 vCPUs (Intel Xeon).", "Together these used 25 vCPU-minutes."]}}